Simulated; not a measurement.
{"formula": "NaNbF6", "space_group": "R-3", "property": "refractive index and optical absorption", "method": {"name": "r²SCAN by independent particles, moved to HSE06's gap, without excitons, local fields, phonons or spin–orbit coupling", "program": "dft", "known_error": "In our tests on 54 crystals with direct gaps over 1.2 eV, it missed the refractive index measured below the gap by 3% on average, while Abbe numbers were about a quarter too high, and absorption near the edge was often only half the measured."}, "notes": ["The onsets share the error of HSE06's gap. We have no test on such crystals, and in our tests on other compounds of early transition metals HSE06 was usually wider than the measured gap, mostly an edge of absorption, by 0.4 to 1.0 eV.", "The remaining notes are on the crystal's structure and ground state.", "The gap of a halide in r²SCAN is typically 25 to 35% too narrow, by our tests."], "caution": "Some of these results are doubtful; see the notes after them.", "values": {"refractive_index_at_long_wavelengths": 1.43, "electronic_permittivity": 2.05, "refractive_index_at_589_nm": 1.44, "birefringence_at_long_wavelengths": 0.0, "birefringence_at_589_nm": 0.0, "abbe_number": 53, "onset_of_direct_absorption_at_1_per_μm_eV": 7.74, "onset_above_band_gap_eV": 0.05, "onset_of_direct_absorption_at_10_per_μm_eV": 8.17, "direct_absorption_at_589_nm_per_μm": 0, "efficiency_of_an_ideal_solar_cell_0.5_μm_thick_by_direct_absorption_percent": 0.0}, "structure": {"cell": {"a": 5.749, "c": 14.553}, "sites": [["Na", "3a", 0, 0, 0], ["Nb", "3b", 0, 0, 0.5], ["F", "18f", 0.0296, 0.4525, 0.2422]], "relaxed_in": "r²SCAN", "starting_structure": "a guess, made by putting other elements into another crystal's structure, and relaxing or resizing it with learned potentials"}, "ground_state": {"method": "r²SCAN", "program": "dft", "energy_above_hull_meV_per_atom": 0, "magnetic_order": "none"}, "notes_on_the_results": {"notes": ["Every transition is moved up by 1.48 eV, which makes the least direct gap 7.69 eV, as in HSE06. That is also its band gap.", "The transition across r²SCAN's least direct gap, at Γ, is forbidden or nearly so: its Kane energy 2|p|²/m is under 0.01 eV. The first transition at that point whose mean Kane energy is 1 eV or more lies 0.52 eV higher.", "Up to 15 eV, the mean ε₂, smoothed by 0.1 eV, has peaks of 9.1 at 8.3 eV, 5.0 at 12.8 eV and 4.1 at 13.4 eV.", "Spin–orbit coupling, which is left out, narrows the band gap by 0.05 eV, and may move the onsets by as much."]}, "run_times": {"this_property": ["HSE06 single point with band energies (8 atoms, 50 k-points, bands at 2 k-points): 10 s on 16 vCPUs (AMD EPYC).", "r²SCAN single point with independent-particle optics (8 atoms, 5×5×5 k-mesh, 68 bands, k·p interpolation between the k-points): 18 s on 4 vCPUs (AMD EPYC).", "r²SCAN single point with independent-particle optics (8 atoms, 5×5×5 k-mesh, 1 k-point for the optics, 25 empty bands): 7 s on 4 vCPUs (AMD EPYC).", "Together these used 4.3 vCPU-minutes."]}}